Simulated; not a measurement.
{"formula": "MgRu2O6", "space_group": "P321", "property": "orbital make-up of the electronic states", "method": {"name": "r²SCAN, with Löwdin's projections of the states", "program": "our DFT code", "known_error": "In our tests on 61 crystals, our DFT code and VASP agreed within 0.05 eV on a centre and 1 point on a share nine times in ten, but another choice of orbitals often changes a share by 10 to 60% of itself, and typically moves a centre by 0.1 eV, or by 0.3 for an early metal's d and 0.7 for a metal's p."}, "notes": ["Our DFT code projects the states on free atoms' orbitals, made orthogonal by Löwdin's method, and our own script averages over energy, so counts and shares are approximate.", "A shell's centre is the mean energy of the middle 80% of its filled states, over all its element's atoms, and its marks are the means around their 10% and 90% points. Its count includes its share of the bonds, so a formally empty shell has one too.", "What a shell has below the lowest energy that is counted, as in the 2s bands of N, O and F, is left out, so its count can be short.", "Energies are from the Fermi level, and states are counted down to −12 eV. A shell may have gaps between its marks, so its centre is a mean and needn't be a level. Weight in a distant band can pull a mark far out, and the centre too.", "Densities of states are of both spins, and are converged to about 5%, except beside narrow peaks and in dips. Those at the Fermi level are averaged over about 0.1 eV, so beside a steep edge they take in its tail.", "The rest of the states lies in shells that aren't named, such as most elements' outer s, or in no orbital, as between the atoms. Most metals' empty p shells aren't projected on, so their neighbours' counts and shares take in part of that weight.", "The remaining notes are on the crystal's structure and ground state.", "Without a U, r²SCAN can turn an insulating oxide or halide with moments into a metal.", "r²SCAN can give a metal moments that are too large, or that the real one lacks, and can choose the wrong order."], "caution": "The crystal's structure or ground state is in some doubt; see the notes after the results.", "structure": {"cell": {"a": 8.559, "c": 4.312}, "sites": [["Mg", "1a", 0, 0, 0], ["Mg", "2d", "1/3", "2/3", 0.4974], ["Ru", "3e", 0.3438, 0, 0], ["Ru", "3f", 0.6775, 0, 0.5], ["O", "6g", 0.1029, 0.5583, 0.2504], ["O", "6g", 0.1107, 0.2307, 0.2436], ["O", "6g", 0.2157, 0.4357, 0.7435]], "relaxed_in": "r²SCAN", "starting_structure": "a calculated one from the Alexandria database"}, "values": {"filled_shells": {"Ru 4d": {"electrons_per_atom": 5.6, "centre_eV": -4.56, "lower_mark_eV": -7.4, "upper_mark_eV": -0.9}, "O 2p": {"electrons_per_atom": 4.9, "centre_eV": -3.96, "lower_mark_eV": -7.0, "upper_mark_eV": -1.3}}, "states_at_the_fermi_level_per_eV_per_atom": 0.075, "mean_states_per_eV_per_atom_in_ranges_from_the_fermi_level": {"−1.5 to 0 eV": 0.41, "−0.3 to 0 eV": 0.25, "0 to 0.3 eV": 0.061, "0 to 1.5 eV": 0.44}, "shares_at_the_fermi_level_percent": {"O 2p": 57, "Ru 4d": 41, "the rest": 2}, "states_at_the_fermi_level_per_eV_per_atom_of_its_element": {"Ru 4d": 0.14, "O 2p": 0.064}}, "ground_state": {"method": "r²SCAN", "program": "our DFT code", "energy_above_hull_meV_per_atom": 52, "magnetic_order": "ferrimagnetic"}, "notes_on_the_results": {"notes": ["Within 1.5 eV of the Fermi level the density of states, per eV and atom and averaged over about 0.1 eV, is highest (0.97) at +1.05 eV. It stays above half of that from +0.48 to +1.23 eV. Unaveraged, it is under 0.002, as in a gap or a very light band, from about +1.24 to +1.64 eV.", "The remaining notes are on the crystal's structure and ground state.", "The crystal lies 52 meV per atom above another structure of this formula, one from OQMD in space group P4_2/mnm.", "Its opposed Ru moments are equal, as in an antiferromagnet, and it counts as ferrimagnetic only because no symmetry relates their sites.", "The ground state leaves out spin–orbit coupling, which is strong on Ru, and can change or remove the moments, and with them the order and any gap."]}, "run_times": {"this_property": ["Our DFT code, r²SCAN single point with density of states (27 atoms, 200 k-points, 1,215-point k-mesh for the density of states, spin-polarised): 2.8 min on 16 vCPUs (AMD EPYC)."]}}